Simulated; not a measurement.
{"formula": "V2WCr3", "space_group": "Cmmm", "property": "plasma frequency and Fermi velocity", "method": {"name": "r²SCAN", "program": "The DFT code and BoltzTraP2 26.3.1", "known_error": "In our tests on 28 metals, its plasma frequencies missed the measured ones by 13% in the median and were mostly too high, most of all in the magnets Fe and FeSn, at 1.7 and 2.6 times the measured."}, "notes": ["BoltzTraP2 interpolated the bands from 2926 irreducible k-points. The sums over the Fermi surface are at 300 K, without spin–orbit coupling. The plasma frequency is Drude's, unscreened. All electrons are taken to have one mean free path λ, which isn't calculated. Correlations that make electrons heavier are left out.", "These are the figures of the magnetic order that is given, and can change much with that order.", "The remaining notes are on the crystal's structure and ground state.", "r²SCAN puts the magnetic metals Cr, Fe and Co too low in energy beside many of their compounds, so one that has been made can seem unstable, most of all where that element is among its competing phases.", "r²SCAN can give a metal moments that are too large, or that the real one lacks, and can choose the wrong order."], "structure": {"cell": {"a": 4.205, "b": 12.53, "c": 2.97}, "sites": [["V", "4i", 0, 0.3316, 0], ["W", "2a", 0, 0, 0], ["Cr", "2c", 0.5, 0, 0.5], ["Cr", "4j", 0, 0.1685, 0.5]], "relaxed_in": "r²SCAN", "starting_structure": "a calculated one from the Alexandria database"}, "values": {"plasma_frequency_eV": 5.87, "rms_fermi_velocity_1e5_m_per_s": 4.87, "resistivity_times_mean_free_path_1e-16_ohm_m2": 7.8, "lowest_plasma_frequency_eV": 5.51, "highest_plasma_frequency_eV": 6.25, "resistivity_times_mean_free_path_along_best_axis_1e-16_ohm_m2": 6.89, "resistivity_times_mean_free_path_along_worst_axis_1e-16_ohm_m2": 8.83, "spin_polarisation_of_current_percent": -29}, "ground_state": {"method": "r²SCAN", "program": "dft", "energy_above_hull_meV_per_atom": 80, "magnetic_order": "ferrimagnetic"}, "notes_on_the_results": {"notes": ["The plasma frequency is 6.25 eV along c, 5.83 along a and 5.51 along b, with a root mean square of 5.87.", "The resistivity times λ is 6.89 × 10⁻¹⁶ Ω m² along c, 7.91 along a and 8.83 along b, with a harmonic mean of 7.80.", "The mean plasma frequency is 3.51 eV for the majority spin and 4.71 eV for the minority spin, which add in squares. In these sums the two spins have 0.16 and 0.57 states per eV and atom, with root-mean-square velocities of 6.23 and 4.42 × 10⁵ m/s. With one relaxation time, the current's spin polarisation is 29%, in favour of the minority spin."]}, "run_times": {"this_property": ["r²SCAN single point with band energies, 11 runs (6 atoms, 1,056 k-points, spin-polarised): from 16 s (bands at 161 k-points) to 42 s (bands at 320 k-points) on 16 vCPUs, summing to 3.9 min.", "BoltzTraP2, band interpolation and Boltzmann transport, 4 runs (6 atoms, 14 bands): from 11 s (161 irreducible k-points) to 74 s (2,926 irreducible k-points) on 4 vCPUs (AMD EPYC), summing to 1.9 min.", "Together these used 71 vCPU-minutes."]}}